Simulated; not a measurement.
{"formula": "Ba2Ta6O15(TeO3)2", "space_group": "C2/m", "property": "lattice thermal conductivity", "of": {"temperature_K": 300}, "method": {"name": "harmonic phonons by finite displacements in r²SCAN", "program": "Our DFT code for the forces and phonopy 4.13 for the interpolation, with our own scripts for the force constants and sums", "known_error": "In our tests of r²SCAN, 11 of 136 crystals with a measured structure had an imaginary mode, and in 7 crystals whose lowest mode was at 20i to 73i cm⁻¹, VASP's lay within 9 cm⁻¹ of it."}, "notes": ["Wavevectors q are in the reciprocal axes of the conventional cell.", "The values leave out spin–orbit coupling.", "The remaining notes are on the crystal's structure and ground state.", "In a wide-gap oxide of Ti, V, Nb, Ta, Mo or W, the gap in r²SCAN is typically 0 to 15% below the measured edge of absorption, by our tests."], "caution": "Some of these results are doubtful; see the notes after them.", "values": {"conductivity_W_per_m_K": null}, "structure": {"cell": {"a": 16.751, "b": 5.694, "c": 9.613, "beta": 96.77}, "sites": [["Ba", "4i", 0.1372, 0, 0.5283], ["Ta", "4i", 0.0996, 0, 0.9192], ["Ta", "4i", 0.3236, 0, 0.8264], ["Ta", "4i", 0.4793, 0, 0.3355], ["Te", "4i", 0.2748, 0, 0.2481], ["O", "2a", 0, 0, 0], ["O", "4h", 0, 0.2791, 0.5], ["O", "4i", 0.2093, 0, 0.8479], ["O", "4i", 0.358, 0, 0.3975], ["O", "4i", 0.4181, 0, 0.721], ["O", "8j", 0.066, 0.2412, 0.7792], ["O", "8j", 0.1454, 0.2487, 0.0536], ["O", "8j", 0.218, 0.2404, 0.3307]], "relaxed_in": "r²SCAN", "starting_structure": "a measured one from the Crystallography Open Database"}, "ground_state": {"method": "r²SCAN", "program": "our DFT code", "energy_above_hull_meV_per_atom": 0, "magnetic_order": "none"}, "notes_on_the_results": {"notes": ["No conductivity was calculated, since the Boltzmann equation needs every phonon to be real.", "There are imaginary modes at 2 of the 6 wavevectors that were calculated. The lowest calculated mode is 43i cm⁻¹ at q = (1, 0, 1/2). It has 95% of its kinetic energy on O. O moves furthest. So the crystal would distort at 0 K, unless zero-point motion prevents it. Heat can make such a structure stable, which harmonic phonons can't show."]}, "run_times": {"this_property": ["Our DFT code, r²SCAN single point, 240 runs: from 16 s (31 atoms, 48 k-points) to 79 s (62 atoms, 24 k-points) on 16 vCPUs, summing to 2.9 h.", "Our DFT code, r²SCAN DFPT permittivity and Born charges with their ground state (31 atoms, 24 k-points, further k-points of its own for the field's response): 49 s on 16 vCPUs (AMD EPYC).", "phonopy, phonon spectrum and thermal properties from given force constants (31 atoms): 15 s on 4 vCPUs (AMD EPYC).", "phonopy, phonon density of states from given force constants (31 atoms): 6 s on 4 vCPUs (AMD EPYC).", "Together these used 46 vCPU-hours."]}}